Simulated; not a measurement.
{"formula": "YAu2Ge2", "space_group": "I4/mmm", "property": "Mössbauer parameters", "of": {"nucleus": "197Au"}, "method": {"name": "r²SCAN", "program": "dft", "known_error": "Those of linear gold(I) were 11 to 38% too small, and those of square-planar gold(III) up to 1.9 mm/s off, most of all where the measured one is near zero."}, "notes": ["Spin–orbit coupling is left out, which can move the gradients at and beside Au. In our tests it moved some heavy elements' by next to nothing, and Bi's in Bi₂Se₃ by over half."], "structure": {"cell": {"a": 4.334, "c": 10.521}, "sites": [["Y", "2a", 0, 0, 0], ["Au", "4d", 0, 0.5, 0.25], ["Ge", "4e", 0, 0, 0.3862]], "relaxed_in": "r²SCAN", "starting_structure": "a calculated one from the Open Quantum Materials Database"}, "values": {"sites": {"Au": {"isomer_shift_mm_per_s": null, "quadrupole_splitting_mm_per_s": -0.94, "Vzz_1e21_V_per_m2": -8.9, "asymmetry": 0, "Vzz_axis": "along c"}}}, "ground_state": {"method": "r²SCAN", "program": "dft", "energy_above_hull_meV_per_atom": 93, "magnetic_order": "none"}, "notes_on_the_results": {"notes": ["The parameters are for atoms at rest. Velocities are for the γ ray of 77.3 keV. The splitting has the sign of eQVzz, for the ground level's tabulated quadrupole moment Q of +547 mb (Stone, IAEA, INDC(NDS)-0833, 2021).", "At Au the isomer shift comes out as +1.57 mm/s.", "By Löwdin's projections in the DFT code, Au's d orbitals hold 9.63 electrons, and dxy + dx²−y² − (dxz + dyz)/2 − dz² is +0.03, with z along the axis of Vzz. These counts move charge from anions to cations, so they compare only between sites with like neighbours, and to about 0.03 electron. A positive imbalance makes Vzz more positive, but uneven p orbitals, which aren't counted, often outweigh it.", "The isomer shift is against a source in Pt, from the density at the nucleus by a straight line that is fitted to the measured shifts of 12 sites. It misses those by nearly a fifth of their range, so the shift isn't given as a value."]}, "run_times": {"this_property": ["r²SCAN single point with electric field gradients (5 atoms, 4,000 k-points): 77 s on 4 vCPUs (Intel Xeon).", "r²SCAN single point with electric field gradients on a coarser k-mesh as a check (5 atoms, 1,944 k-points): 21 s on 4 vCPUs (Intel Xeon).", "r²SCAN single point (5 atoms, 864 k-points): 10 s on 4 vCPUs (Intel Xeon).", "Together these used 7.2 vCPU-minutes."]}}